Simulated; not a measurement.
{"property": "core-level binding energies and their shifts (XPS)", "surface": "bare monoclinic HfO₂(001)", "species": "H2S (hydrogen sulfide), adsorbed whole. Its S is bonded to 1 Hf of the surface. It donates 1 hydrogen bond.", "structure_from": "r²SCAN+rVV10 in our DFT code relaxed it, after a search with a learned potential. It's the lowest structure found in which the adsorbate stays whole, but the search also met a lower product of a reaction. In that functional it lies at -1.07 eV from the clean slab and the free adsorbate.", "series": ["Core levels after adsorption of the hydrides of Si, P, S and Cl on bare monoclinic HfO₂(001), changing the element", "Core levels after adsorption of H2S on bare HfO₂, changing its form and face", "Core levels after adsorption of H2S on monoclinic HfO₂(001), changing how the surface is ended"], "slab": "The slab was cut from the bulk crystal, with 4 trilayers, of which the lowest is held. Its back is bare and relaxed. Here its cell has 64 O, 32 Hf, S and 2 H in all, on 1.06 nm², which makes 0.95 of the added species per nm². The clean face is metastable, as a rearranged form of a slab of 96 atoms lies about 0.4 eV lower in r²SCAN+rVV10.", "definition": "A binding energy is the energy that takes one electron out of that atom's core shell, with the other electrons relaxed and the nuclei held, as in the main line of an X-ray photoelectron spectrum (XPS). It counts from the clean face's vacuum level, with the substrate's own lines held where they are on the clean face, as spectra are aligned in practice. A measured spectrum counts from the sample's Fermi level, and so lies several eV lower, so it's the distances between the lines here, the substrate's included, that compare with one. A shift is this line less the other, so that a positive one is a higher binding energy. Its initial-state part is the change in the depth of the shell's Kohn–Sham level without a hole, and its final-state part is the rest, which is negative where the hole is better screened. Satellites, multiplets and vibrations are left out.", "method": "Plane-wave PAW DFT in VASP 6.6.1, in r²SCAN, HSE06 and PBEsol, all on that one structure, with a cutoff of 450 eV, real-space projectors, Gaussian smearing of 0.05 eV, the Γ point, and the Coulomb kernel cut off across the vacuum. The PAW files are O, Hf_sv_GW, S_GW and H. Each energy is the difference of two self-consistent total energies, with and without the hole (ΔSCF). The hole is spherical and has no spin, and the rest of the core is frozen. The runs have no spin. The electron leaves the slab. Our own classical correction turns the thin slab, with a hole in every cell, into a thick solid with one hole. It treats the hole as a charge in a layered dielectric (after Komsa and Pasquarello, Phys. Rev. Lett. 110, 095505, 2013), whose permittivity is the slab's own answer to a field in r²SCAN. With a hole the bands' fillings are held, with few or no empty bands, so VASP's warnings of too few bands and of their order are expected. The energy is minimised until a step gains under 3 meV, or for at most 16 steps (twice, if those still gain over 30), in PBEsol from the ground state's orbitals, and then in each other functional from the last one's. That aims at the state which grows out of the ground state, though where the hole pulls an empty level down, electrons can drift into it. Charges are Bader's, from critic2, and count the hole's own. They're only a rough guide to a shift, since a hole makes its atom's basin swell, and the border between two atoms of one element moves easily. So a species' gain of Bader electrons overstates what the hole draws from the slab, most of all where its atom is bonded to the surface. A bond here is a distance within about 0.4 Å of the sum of two covalent radii.", "scale": "The calculation gives only differences, so each functional is made to match one measured line of each element, which no shift depends on: S 2p3/2 at 170.2 eV in H2S gas (as given by Jolly, 1980); Hf 4f7/2 at 14.2 eV from the Fermi level in hafnium (as given by the X-Ray Data Booklet), with HSE06 made to match r²SCAN on HfCl4 gas instead; O 1s at 539.9 eV in H2O gas (as given by Ozaki et al., 2016). ", "known_errors": "Our lab check was on OH, water and small molecules on oxides, half of them on TiO₂. r²SCAN missed 14 measured shifts between two lines of one element in one sample by 0.30 eV on average, or 11% of their mean size (HSE06 by 0.31 eV and PBEsol by 0.29 eV), and by 1.1 at most, and had the right sign in 14 of the 14 of 0.2 eV or more. It missed 4 distances between lines of unlike elements by 0.34 eV on average, or 0.16% (HSE06 by 0.26 eV and PBEsol by 0.53 eV), and by 0.5 at most. That met our own marks. It had no case like this one, with such a species on this sort of substrate, so these values' errors may be larger. A transition metal's own line in a compound is less sure: r²SCAN missed 6 measured shifts of Ti, Cr, Fe and Co between gases by 0.45 eV on average, or 18% (HSE06 by 0.30 eV). The scale of Hf is set in a metallic crystal, and carries over to other materials less well. On such scales r²SCAN's binding energies of gases were off from measurements by -0.1 to +0.1 eV for Sn, -1.2 to -0.3 eV for Ti, -1.1 to -0.3 eV for Cr, +0.3 to +0.4 eV for Fe and +0.2 to +0.9 eV for Co (at most 0.3%), and no other element was tested. A distance between such a line and another element's has that error too, and shifts between like compounds should be surer. On the molecules by which we chose the PAW files, r²SCAN's shifts differed on average from those of all-electron PySCF, whose whole core relaxes, by 0.29 eV for S (6%; 6 molecules; 0.05 eV in the final-state part alone), 0.04 eV for Hf (2%; 3 molecules; 0.25 eV in the final-state part alone) and 0.03 eV for O (2%; 8 molecules; 0.05 eV in the final-state part alone). In tests on a few insulators and semiconductors, a line moved by 0.03 eV on average and 0.16 at most with the holes twice as far apart, at the same coverage (21 holes, in PBEsol); by 0.03 eV on average and 0.10 at most with a thicker slab (9 holes, in PBEsol); by 0.01 eV on average and 0.08 at most with a finer k-mesh (15 holes, in PBEsol); by 0.03 eV on average and 0.13 at most with a cutoff of 600 eV and exact projectors (9 holes, in r²SCAN). Between our thin slabs of one compound, the distance of the substrate's own lines from each other varies by up to about 0.4 eV (0.7 in SrTiO₃). No shift of a surface species from a free molecule was checked against measurements, and such a one also has the error of the face's vacuum level. The lines are for this coverage, and include the field of the species in the other cells. In three PBEsol tests outside metals, a quarter of the coverage moved a line by 0.14 to 0.37 eV, or 14 to 27% of the species' change to the vacuum level. A line also depends on its structure: bonds 0.02 Å shorter moved one molecule's Hf 4f by 0.22 eV.", "substrate": {"about": "Its own lines are of a hole on one atom near the clean slab's middle, which is only 5 Å under its outermost atoms, moved by their initial-state shifts to the mean of that element's atoms there.", "binding_energy_eV": {"Hf 4f7/2": {"r²SCAN": 22.11, "HSE06": 22.1, "PBEsol": 21.76}, "O 1s": {"r²SCAN": 536.05, "HSE06": 536.04, "PBEsol": 536.18}}, "standard_deviation_of_those_atoms'_levels_in_r²SCAN_eV": {"Hf": 0.02, "O": 0.19}, "electronic_permittivity_in_the_slab's_middle_in_r²SCAN": 4.2, "change_of_the_vacuum_level_from_the_clean_face's_in_r²SCAN_eV": -0.32}, "lines": [{"line": "S 2p3/2", "atom": "S1", "which_is": "S in H2S, bonded to 2 H, and to Hf of the surface", "atoms_like_it_with_itself": 1, "bond_lengths_ang": {"H": [1.35, 1.37], "surface Hf": [2.75]}, "hydrogen_bonds": ["donated to O, 1.89 Å from the H"], "height_over_the_clean_face's_outermost_heavy_atom_ang": 1.6, "binding_energy_eV": {"r²SCAN": 169.49, "HSE06": 169.58, "PBEsol": 169.41}, "shifts": [{"from": "free H2S's S bonded to 2 H", "eV": {"r²SCAN": -0.71, "HSE06": -0.62, "PBEsol": -0.79}, "initial-state_part_in_r²SCAN_eV": 1.37, "final-state_part_in_r²SCAN_eV": -2.08}], "in_r²SCAN": {"bader_charge_without_and_with_the_hole_e": [-0.2, -0.18], "species'_gain_of_bader_electrons_with_the_hole": 0.29, "correction_for_the_hole's_images_already_included_eV": 3.19}}, {"line": "Hf 4f7/2", "atom": "Hf2", "which_is": "surface Hf bonded to 5 O, and to S of the species", "atoms_like_it_with_itself": 1, "bond_lengths_ang": {"O": [1.98, 2.02, 2.06, 2.12, 2.31], "species S": [2.75]}, "height_over_the_clean_face's_outermost_heavy_atom_ang": -0.8, "binding_energy_eV": {"r²SCAN": 22.1, "HSE06": 22.1, "PBEsol": 21.76}, "shifts": [{"from": "the substrate's own line", "eV": {"r²SCAN": -0.01, "HSE06": -0.01, "PBEsol": 0.0}, "initial-state_part_in_r²SCAN_eV": -0.12, "final-state_part_in_r²SCAN_eV": 0.11}], "in_r²SCAN": {"bader_charge_without_and_with_the_hole_e": [2.57, 2.68], "correction_for_the_hole's_images_already_included_eV": 2.9}}], "agreement_of_the_functionals": {"shifts_whose_sign_they_agree_on": 1, "shifts_whose_sign_they_disagree_on": 0, "other_shifts_within_0.1_eV_of_zero_in_one_or_more": 1, "their_mean_span": "0.09 eV, or 25% of the shifts' mean size"}, "clean_face's_top_atoms'_binding_energies_in_r²SCAN_eV": ["Hf bonded to 5 O, 0.9 Å deep: 22.14", "Hf bonded to 6 O, 1.1 Å deep: 21.97"], "structure": {"about": "In Å, with z along the outward normal. The atoms with lines are numbered, and the rest of the species and the slab's nearest atoms follow.", "cell_ang": [[10.179, 0.0, 0.0], [0.0, 10.368, 0.0], [0.0, 0.0, 22.0]], "atoms": ["S1 0.00 0.00 0.00", "Hf2 0.74 1.17 -2.38", "H -0.05 -1.33 -0.34", "H -1.34 0.16 -0.07", "O -0.47 -2.74 -1.53", "O 1.99 2.48 -3.18", "O -0.48 2.56 -1.56", "O -0.04 -0.34 -3.54", "O 2.39 -0.07 -1.88", "O -0.38 2.17 -4.13", "O -2.84 -0.07 -1.82", "Hf -1.63 -1.42 -2.67", "Hf 1.10 3.31 -5.00", "O 2.72 -0.69 -4.58", "Hf 0.76 -4.01 -2.46", "Hf -1.64 3.76 -2.67", "Hf -1.17 0.73 -5.38"]}, "run_times": ["the ground state of a slab in VASP, in PBEsol and then r²SCAN and then HSE06, with its answer to a field (99 atoms): 1,724 s on 16 vCPUs (AMD EPYC).", "a core hole of a slab in VASP, in PBEsol and then r²SCAN and then HSE06, 2 runs (99 atoms): 947 to 1,418 s each on 16 vCPUs (AMD EPYC)."]}